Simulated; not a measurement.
{"formula": "Fe2CuAl", "space_group": "F-43m", "property": "optical response and colour of a metal", "method": {"name": "r²SCAN", "program": "dft", "known_error": "In our tests on 21 metals, its reflectance near 633 nm missed the measured one by 4 percentage points in the median, but by 19 to 28 in copper, TiN and AuAl₂, and in an earlier test by 38 in VN."}, "notes": ["The spectrum is that of independent particles, without local fields or spin–orbit coupling. The free electrons' damping isn't calculated, but taken as 0.1 eV. The transitions between bands are smeared by 0.1 eV, and their lifetimes, which would smooth peaks and dips, are left out.", "A reflectance is a flat surface's at normal incidence, and the colour is that of its mirror reflection in daylight. They and ε are means over polarisations. The film is free-standing and has that mean ε, and the sunlight is AM1.5G. The sphere is far smaller than the wavelength, and a value for a range is a mean over photon energy. The dip is the lowest clear local minimum from 390 to 750 nm, and its place is only rough.", "r²SCAN puts the filled d bands of Cu too high, so any transitions from them begin too low, in a true metal by some tenths of an eV. These are the figures of the magnetic order that is given, and can change much with that order. The plasma energy and colour can be far off if the moments are false.", "The lowest plasmon is taken as the first energy at which ε₁ rises through zero with an ε₂ under 2, or under 5 if that zero is sharp. The strongest peak of energy loss can lie far higher. Over 8 eV ε₁ often grazes zero, so the plasmon can be many eV wide, and another zero could have counted. Its energy hasn't been tested against measurement.", "The remaining notes are on the crystal's structure and ground state.", "r²SCAN puts the magnetic metals Cr, Fe and Co too low in energy beside many of their compounds, so one that has been made can seem unstable, most of all where that element is among its competing phases.", "r²SCAN can give a metal moments that are too large, or that the real one lacks, and can choose the wrong order."], "structure": {"cell": {"a": 5.799}, "sites": [["Fe", "4a", 0, 0, 0], ["Fe", "4c", 0.25, 0.25, 0.25], ["Cu", "4b", 0.5, 0.5, 0.5], ["Al", "4d", 0.75, 0.75, 0.75]], "relaxed_in": "r²SCAN", "starting_structure": "a calculated one from the Open Quantum Materials Database"}, "values": {"unscreened_plasma_energy_of_free_electrons_eV": 6.77, "lowest_plasmon_eV": 16.43, "interband_onset_eV": null, "reflectance_percent": {"450 nm": 48, "550 nm": 50, "633 nm": 48, "650 nm": 47}, "permittivity_at_633_nm": {"ε1": 1.3, "ε2": 15}, "dip_in_reflectance": {"wavelength_nm": 660, "reflectance_percent": 47}, "interband_ε2": {"0.5 eV": 12, "0.75 eV": 19, "1 eV": 16, "1.25 eV": 10, "1.5 eV": 9.7, "2 eV": 16, "3 eV": 11, "5 eV": 6.6}, "colour_CIELAB": {"L*": 77, "a*": -3, "b*": 2, "C*": 3}, "sunlight_absorbed_by_an_opaque_piece_percent": 38, "daylight_through_a_10_nm_film_percent": 28, "absorption_of_a_small_sphere_in_water_um2_per_um3": {"400 to 700 nm": 19, "700 to 1350 nm": 7.9}, "mean_interband_ε2_from_800_to_2500_nm": 14}, "ground_state": {"method": "r²SCAN", "program": "dft", "energy_above_hull_meV_per_atom": 81, "magnetic_order": "ferromagnetic"}, "notes_on_the_results": {"notes": ["The mean ε₁ first rises through zero at 1.85 eV, but with an ε₂ of 13 that is too damped to count as a plasmon. The lowest zero that is sharp, or has little loss, is the plasmon at 16.43 eV.", "Up to 8 eV, the mean ε₂ of the transitions between bands has local peaks of 19 at 0.8 eV, 16 at 2.1 eV and 11 at 7.1 eV. It is already over 1 at 0.3 eV, the lowest energy that is looked at, so no onset is given. A clear window, in which it stays under 1 just above the plasmon, is looked for only where the plasmon lies under 5 eV.", "Between 0.5 and 5 eV, a small sphere of it in water absorbs with its most prominent peak at 1.76 eV, where its cross-section for each volume is 14 μm² per μm³ and ε is −1.6 + 13i. By 5 eV that cross-section has risen further, to 61. The sphere's plasmon needs ε₁ near −3.5 and a small ε₂."]}, "run_times": {"this_property": ["r²SCAN single point with independent-particle optics (4 atoms, 16×16×16 k-mesh, 58 bands, k·p interpolation between the k-points, spin-polarised): 88 s on 4 vCPUs (Intel Xeon)."]}}